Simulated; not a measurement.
{"formula": "Ba3Zr2S7", "space_group": "P4_2/mnm", "property": "the gap and the moments in HISS, a hybrid with two range separations", "method": {"name": "a middle-range hybrid, starting from the crystal as relaxed in r²SCAN+rVV10", "program": "dft", "run_in": "HISS", "in_general": "HISS has exact exchange only at middle range (Lucero et al., 2012). Spin–orbit coupling and zero-point motion are left out. Allowing for those, in our tests it usually beat HSE06 in main-group semiconductors above 1.5 eV (tetrahedral ones mostly within 0.3), copper and silver halides, and wide-gap ionic crystals, though there it stays too narrow. Narrower gaps were too wide, and transition-metal oxides' by up to 3 eV. The DFT code gives the levels and the moments, and our own scripts find the band edges among them.", "caveats": ["The authors of HISS fitted its three parameters partly to the band gaps of a small set of solids, and this crystal may have been among them."]}, "notes": ["The DFT code calculated the crystal as relaxed in r²SCAN+rVV10, with no atom moved, in HISS, which has exact exchange only at middle range, on PBE: at most 36%, where two electrons are 0.8 Å apart, and none where they meet or are far apart."], "structure": {"cell": {"a": 7.094, "c": 25.373}, "sites": [["Ba", "4f", 0.2455, 0.2455, 0], ["Ba", "8j", 0.2624, 0.2624, 0.1813], ["Zr", "8j", 0.2506, 0.2506, 0.4002], ["S", "4e", 0, 0, 0.1111], ["S", "4e", 0, 0, 0.4176], ["S", "4g", 0.2087, 0.7913, 0], ["S", "8h", 0, 0.5, 0.0956], ["S", "8j", 0.2174, 0.2174, 0.3019]], "relaxed_in": "r²SCAN+rVV10", "starting_structure": "a measured one from the Crystallography Open Database"}, "values": {"band_gap_by_HISS_in_eV": 1.95, "excess_of_the_least_direct_gap_over_the_band_gap_by_HISS_in_eV": 0.06}, "notes_on_the_results": {"notes": ["Band gap (HISS): 1.95 eV, indirect, from M to Γ. The least direct gap is 2.01 eV, at Γ. r²SCAN+rVV10's own gap is 1.09 eV, and its least direct gap is 1.17 eV."]}, "run_times": {"this_calculation": ["HISS single point with band energies (48 atoms, 9 k-points, bands at 6 k-points): 8.4 min on 32 vCPUs (AMD EPYC)."]}}